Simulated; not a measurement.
{"formula": "AlV3O9", "space_group": "C2/c", "property": "point defect", "of": {"defect": "V vacancy", "site": ["V", "8f", 0.1248, 0.1031, 0.1823]}, "method": {"name": "r²SCAN supercell at one k-point, searched from several starting structures in PBEsol, corrected for its size, and set against HSE06's band edges", "program": "VASP 6.6.1, with our DFT code for the band edges and the permittivity, and pydefect 0.10.1 for the correction"}, "notes": ["O₂ is taken as no richer than at 1000 K and 1 bar, and all else is at 0 K.", "The remaining notes are on the crystal's structure and ground state.", "In our tests on thirteen oxides of pentavalent V, the gap in r²SCAN was from 13% narrower than the measured one to 30% wider, and more often wider."], "caution": "Some of these results are doubtful; see the notes after them.", "structure": {"cell": {"a": 13.834, "b": 6.854, "c": 9.838, "beta": 125.85}, "sites": [["Al", "4c", 0.25, 0.25, 0], ["V", "4e", 0, 0.4858, 0.25], ["V", "8f", 0.1248, 0.1031, 0.1823], ["O", "4a", 0, 0, 0], ["O", "8f", 0.0734, 0.3337, 0.1939], ["O", "8f", 0.1033, 0.3762, 0.9076], ["O", "8f", 0.1693, 0.0355, 0.8476], ["O", "8f", 0.2333, 0.1294, 0.1586]], "relaxed_in": "r²SCAN", "starting_structure": "a calculated one from the Alexandria database"}, "values": {"host_band_gap_eV": 3.9, "stable_charges": [2, 1, -1, -2, -3], "further_charges_may_be_stable": true, "transition_levels": [{"charges": "+2/+1", "above_valence_band_eV": 1.05, "below_conduction_band_eV": 2.85}, {"charges": "+1/-1", "above_valence_band_eV": 2.17, "below_conduction_band_eV": 1.73}, {"charges": "-1/-2", "above_valence_band_eV": 3.23, "below_conduction_band_eV": 0.67}, {"charges": "-2/-3", "above_valence_band_eV": 3.63, "below_conduction_band_eV": 0.27}], "formation_energy_with_fermi_level_at_valence_band_top_eV": {"+2": 2.14, "+1": 3.19, "0": 5.84, "-1": 7.52, "-2": 10.75, "-3": 14.38, "-4": 18.79}, "formation_energy_with_fermi_level_in_mid_gap_eV": 5.14, "growth_for_these_energies": {"favours_the_defect": "most", "chemical_potentials_from_elements_at_0_K_eV": {"V": -5.92}, "in_equilibrium_with": ["the phases into which the crystal would decompose, in its place", "O₂ gas at 1000 K and 1 bar", "solid V₂O₅ from our own calculations"]}, "opposite_growth": {"chemical_potentials_from_elements_at_0_K_eV": {"V": -5.16}, "in_equilibrium_with": ["the phases into which the crystal would decompose, in its place", "solid V₂O₅ from our own calculations", "solid V₆O₁₃ from the Materials Project"], "adds_to_formation_energy_eV": 0.76}, "unpaired_electrons": {"+2": null, "+1": 2, "-1": 2, "-2": 1, "-3": 0}, "capture_of_a_carrier": {"charge_before": 0, "captures": "electron", "zero_phonon_line_eV": 2.22, "relaxation_energy_eV": 0.68, "mean_phonon_energy_meV": 90, "huang_rhys_factor": null, "classical_barrier_to_nonradiative_capture_eV": 0.87, "emission_peak_if_radiative_eV": 1.54, "emission_width_at_300_K_eV": 0.6}}, "ground_state": {"method": "r²SCAN", "program": "our DFT code", "energy_above_hull_meV_per_atom": 7, "magnetic_order": "none"}, "notes_on_the_results": {"notes": ["Charges from +3 to −5 were calculated, in a supercell of 78 atoms whose images lie 9.8 Å apart. There, at one mean-value k-point, away from Γ, VASP relaxed 76 defect structures with PBEsol, and then, with r²SCAN, the best at each charge that the defect held. A relaxation stops, often at its first step in the second functional, once it is predicted to gain under 4 meV more in the first or 8 meV in the second, and that gain is counted. One that runs out of steps may have up to 50 meV left. The size correction (after Kumagai and Oba) uses a static permittivity of 8.2 to 9.3 by axis. Of two sites it is on the one that is lowest at a charge of −5, by 0.07 eV in PBEsol. Its other charges were started only there, and on another site its levels may differ.", "Aligned by the mean electrostatic potential, HSE06's valence-band top lies 0.72 eV below r²SCAN's, and its conduction-band bottom 0.48 eV above r²SCAN's, whose gap is 2.70 eV with the supercell's settings. Unless it is said below, a deep level stays put while those edges move, so its depth changes by that edge's shift.", "The level (+1/−1) takes more than one electron at once (negative U), and there the charge 0 lies 0.49 eV higher.", "At a charge of −3, one O atom nearby moves 2.4 Å, and then has 1 O at 1.41 Å. At a charge of −2, with one unpaired electron and 89% of the atoms' spin on two O, one O atom nearby moves 2.2 Å, and then has 1 O at 1.33 Å. At a charge of −1, with two unpaired electrons and 98% of the atoms' spin on two O, one O atom nearby moves 1.9 Å, into the empty site, and then has 1 O at 1.21 Å, while one other O atom moves 1.0 Å away from the site. At a charge of +1, with two unpaired electrons and 99% of the atoms' spin on two O, one O atom nearby moves 1.4 Å, and then has 1 O at 1.21 Å, while 4 other O atoms move 0.8 to 1.4 Å, and 4 atoms have between them formed 2 O–O bonds of 1.21 to 1.41 Å. At a charge of +2, with three unpaired electrons and 92% of the atoms' spin on four O, one O atom nearby moves 1.5 Å, and then has 1 O at 1.32 Å, while 3 other O atoms move 0.9 to 1.4 Å, and 4 atoms have between them formed 2 O–O bonds of 1.22 to 1.32 Å.", "These energies put the crystal 7 meV per atom above its competing phases of other formulas, which is within the functional's error, so it is taken as level with them, which narrows the chemical potentials' range or fixes them.", "At a charge of 0 the defect can capture an electron from the conduction-band bottom, which frees 2.22 eV. The atoms then move, by 2.9 amu^½ Å in mass-weighted distance, and give 0.68 eV to phonons, so the emission peaks at 1.54 eV. Of that relaxation, 0.27 eV is the correction for the cell's size, mostly for the ions' polarisation beyond it. The motion and its forces are only those within the cell. By the forces that set off that motion, the phonons' mean energy is 90 meV, and so the Huang–Rhys factor is 7.5. That makes the band 0.58 eV wide at half its height in the cold, and 0.60 eV at 300 K. The two states' parabolas cross 0.87 eV up, which is the classical barrier to capture without light. Any error in HSE06's gap passes into these energies. This capture is at the level (0/−1), 1.68 eV above the valence-band top and 2.22 eV below the conduction-band bottom. That isn't among the levels above, since the state at a charge of 0 misses being stable by 0.49 eV where it comes nearest. In that state, with three unpaired electrons and 73% of the atoms' spin on three O, one O atom nearby moves 1.8 Å, into the empty site, and then has 1 O at 1.22 Å, while one other O atom moves 1.0 Å. Stiff modes rule the phonons' mean energy, and far softer ones the atoms' motion, so that Huang–Rhys factor can't be trusted. The electron is taken from its band's edge, though by this method it first traps itself in this crystal, by 0.41 eV, which would lower the zero-phonon line by as much. In our tests in GaN, this method's emission peaks were 0.15 to 0.9 eV too low.", "At a charge of +3, +1, −1 and −3 at least one starting structure didn't settle, or rearranged the whole cell, and is left out. At a charge of −3 or above, the vacancy's holes can bond the anions around it in many ways. So further starting structures brought those anions together, or moved one towards the empty site. The most promising new structures, if any, were also relaxed in r²SCAN, and count where it finds them clearly lower. A still lower one isn't ruled out. The spin isn't settled, since with one unpaired electron the charge of +2 lies only about 0.01 eV higher than with three. That near the conduction-band bottom, and at so high a charge, (−2/−3) may not lie in the gap at all, given the error of the correction for the cell's size.", "With the Fermi level at the conduction-band bottom, Al on V's site and a distant vacancy of Al together cost 2.5 eV less, so there this vacancy may turn into such a pair.", "These numbers aren't settled, and are only for information. With the Fermi level at the valence-band top, the formation energy came out at 23.87 eV at a charge of −5.", "With the Fermi level at the valence-band top, the formation energy is 3.23 eV at a charge of +3. By these runs that charge is never stable, and in a larger cell the defect may not keep it.", "At a charge of −4, where it isn't stable, the last carriers may be the band's own, which only so small a cell holds near the defect. The size correction reaches 3.2 eV, so the energy at a charge of −3 and −4 is less sure. The level (−2/−3) lies inside r²SCAN's own conduction band, and would leave the gap if it moved with that edge to HSE06's. By this method, the last electron at a charge of −3 is bound hardly more deeply, if at all, than one that traps itself in the perfect crystal, which gains 0.41 eV with its self-interaction avoided. So it may belong or pass to the host, and that charge may not be stable. Each charge's spin was chosen at a k-point that splits degenerate levels, and in PBEsol unless another came close there, so a higher one may be the true one. Only the nearest neighbours are listed, so longer bonds may be left out. In such a compound of V, HSE06's gap may be too wide as well as too narrow, and the levels' depths err with it. The edges' error also passes into the formation energies of charged states, and of those with a shallow or localised carrier."], "on_the_method": {"known_error": "This sort of defect wasn't checked systematically, but donors' levels deeper than 0.1 eV were 0.4 eV from measured ones on average, and anion vacancies' 0.6 eV; formation energies were 0.5 eV off for Schottky and Frenkel pairs, nearly all in halides, and a like calculation of neutral oxygen vacancies was 0.8 eV off."}}, "run_times": {"this_property": ["Our DFT code, r²SCAN single point (26 atoms, 30 k-points): 6 s on 4 vCPUs (AMD EPYC 9R45).", "Our DFT code, HSE06 single point with band energies (26 atoms, 30 k-points, bands at 2 k-points): 2.6 min on 16 vCPUs (AMD EPYC).", "Our DFT code, r²SCAN single point with band energies (26 atoms, 60 k-points, bands at 4 k-points): 9 s on 16 vCPUs (AMD EPYC).", "Our DFT code, r²SCAN DFPT Γ-point phonons, permittivity and Born charges with their ground state (26 atoms, 45 k-points, further k-points of its own for the field's response): 61 s on 16 vCPUs (AMD EPYC).", "pydefect, finite-size charge corrections, 85 runs: 1 to 4 s each on 4 vCPUs, summing to 3.7 min.", "Its runs, timed or not, include those on the perfect crystal, and any on an element, but not those behind its hull of competing phases."]}}